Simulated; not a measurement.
{"material": "amorphous GeO₂ on InAlAs₂", "family": "amorphous insulators on silicon, germanium and other cubic channels", "design": {"channel": "InAlAs2", "host": "Ge", "guest": "Ge", "share": 0.1, "nitrogen": 0}, "what": "band alignment of amorphous GeO₂ and InAlAs₂(001), as the mean of 10 stacks", "method": "A stack is periodic, with two abrupt interfaces on InAlAs₂(001), and has no native oxide, interlayer, hydrogen or fixed charge. Both of the channel's faces end in Al and In. The insulator has just enough extra anions to take the electrons of the faces' cut bonds. The channel is an unstrained, ordered cell of eight atoms, and not a random alloy. The insulator was melted and quenched between the faces by the learned potential PET-MAD, with every mass set to 25 u, under restraints that keep the channel whole, its back bonds free of anions, the anions apart and the film unpolarised. Then r²SCAN relaxed it for up to about eight steps at one k-point, with the channel's inner planes held, and lined up the two sides by the potentials at their atoms. The insulator's edges are medians over 6 cells of the glass alone, which PET-MAD quenched and r²SCAN relaxed. They are from PBE0 with 1/ε∞ of exact exchange, in one snapshot of PET-MAD's zero-point and 300 K vibrations. The channel's edges are HSE06's at r²SCAN's lattice, with the valence edge raised as spin–orbit coupling raises r²SCAN's. The code is our DFT code, but for the channel's lattice and spin–orbit shift and the glass's ε∞, which are VASP's. The optical permittivity is from r²SCAN in VASP.", "check_against_measurements": {"summary": "This method failed its check, against internal photoemission from one group on 12 channels and photoemission from seven groups on silicon. Between channels, a change in the insulator's conduction edge over the channel's valence edge was 0.68 eV off (root mean square), where 0.5 was allowed and predicting no change gives 0.70. A change of insulator was 0.69 eV off for electrons, against 0.64, and 0.87 for holes, against 0.92. Without silica, both were about twice as far off as predicting no change. Against internal photoemission, the conduction edges of insulators other than silica lay 0.5 eV too low on silicon, on average, and 0.5 eV too high on germanium. Barriers for holes were 0.7 eV too high on average, and Al₂O₃'s and HfO₂'s on silicon 0.9 to 2.3 eV too high. Nine of the alloy channels weren't compared, SiGe among them. The channel's gap, which the barrier for electrons subtracts, is unchecked, as are the density, the permittivity and the bonds.", "properties": {}}, "caveats": ["The potential feels no long-range field, and it sets where the ions near the interface end up, and so the interface's dipole. Melting eight pairs again in r²SCAN moved their mean barriers by up to 0.7 eV, and the standard errors leave that out.", "A stack has a gap if r²SCAN gives it over 0.3 eV at its one k-point. The others are averaged in, and the mean is unsound if they are the majority.", "By our own rule, a cell is partly crystallised if its cations' strongest Bragg peak is over half a perfect crystal's. Glassy ones have 0.15 to 0.4 of it, and some lie between.", "The hybrid's gaps of these glasses can miss those of real films by about 2 eV either way. Silica's is 9.9 eV against a measured 8.9 (Afanas'ev and Stesmans, 2000)."], "percent_of_stacks_with_a_gap": 50.0, "channel_gap_ev": 1.361, "values": {"electron_barrier_ev": 0.67, "hole_barrier_ev": 4.614, "insulator_gap_ev": 6.645, "density_g_cm3": 3.559, "optical_permittivity": 2.553}, "standard_errors_of_sampling": {"electron_barrier_ev": 0.123, "hole_barrier_ev": 0.157, "insulator_gap_ev": 0.203, "density_g_cm3": 0.016, "optical_permittivity": 0.013}, "standard_deviation_between_stacks_ev": 0.29, "with_the_glass_edges_from": {"r2scan": {"electron_barrier_ev": -0.399, "hole_barrier_ev": 2.515}, "hse06": {"electron_barrier_ev": -0.037, "hole_barrier_ev": 3.358}, "dielectric_dependent_pbe0_at_rest": {"electron_barrier_ev": 0.851, "hole_barrier_ev": 4.724}}, "partly_crystallised_but_counted_with_the_rest": {"stacks": "0 of 10", "cells_of_the_glass": "0 of 6"}, "definitions": "The barrier for holes is the channel's valence edge less the insulator's, and that for electrons is the insulator's conduction edge less the channel's. By our own rule, the glass's valence edge passes over one filled level for every 20 anions, which in oxides usually puts it 0.2 to 0.7 eV under the highest, and with nitrogen can put it further. Its conduction edge passes over up to as many empty levels that are spread over fewer than ten atoms.", "run_times": ["r²SCAN and HSE06 on the channel's crystal in our DFT code (8 atoms): 322 s on 16 vCPUs (Intel Xeon).", "melt, quench and vibrations of the glass with PET-MAD, 6 runs (114 atoms): 2,234 to 2,953 s each on 4 vCPUs (AMD EPYC).", "r²SCAN relaxation of the glass in our DFT code, 6 runs (114 atoms): 148 to 634 s each on 16 vCPUs (AMD EPYC, Intel Xeon).", "levels of the glass in our DFT code, once with HSE06 and twice with dielectric-dependent PBE0, 6 runs (114 atoms): 408 to 4,064 s each on 16 vCPUs (AMD EPYC, Intel Xeon).", "melt and quench of the insulator on the channel with PET-MAD, 10 runs (256 atoms): 1,246 to 1,752 s each on 16 vCPUs (AMD EPYC, Intel Xeon).", "r²SCAN relaxation of the stack in our DFT code, 10 runs (256 atoms): 335 to 808 s each on 16 vCPUs (AMD EPYC, Intel Xeon)."]}